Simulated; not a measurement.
{"material": "amorphous Al₁O₀.₆N₀.₆ on Ge", "family": "amorphous insulators on silicon, germanium and other cubic channels", "design": {"channel": "Ge", "host": "Al", "guest": "Al", "share": 0.2, "nitrogen": 0.5}, "what": "one periodic stack of amorphous Al₁O₀.₆N₀.₆ and Ge(001), with two interfaces", "formula": "Al76Ge88N52O52", "method": "A stack is periodic, with two abrupt interfaces on Ge(001), and has no native oxide, interlayer, hydrogen or fixed charge. The insulator has just enough extra anions to take the electrons of the faces' cut bonds. The insulator was melted and quenched between the faces by the learned potential PET-MAD, with every mass set to 25 u, under restraints that keep the channel whole, its back bonds free of anions, the anions apart and the film unpolarised. Then r²SCAN relaxed it for up to about eight steps at one k-point, with the channel's inner planes held, and lined up the two sides by the potentials at their atoms. The insulator's edges are medians over 6 cells of the glass alone, which PET-MAD quenched and r²SCAN relaxed. They are from PBE0 with 1/ε∞ of exact exchange, in one snapshot of PET-MAD's zero-point and 300 K vibrations. The channel's edges are HSE06's at r²SCAN's lattice, with the valence edge raised as spin–orbit coupling raises r²SCAN's. The code is our DFT code, but for the channel's lattice and spin–orbit shift and the glass's ε∞, which are VASP's.", "check_against_measurements": {"summary": "This method failed its check, against internal photoemission from one group on 12 channels and photoemission from seven groups on silicon. Between channels, a change in the insulator's conduction edge over the channel's valence edge was 0.68 eV off (root mean square), where 0.5 was allowed and predicting no change gives 0.70. A change of insulator was 0.69 eV off for electrons, against 0.64, and 0.87 for holes, against 0.92. Without silica, both were about twice as far off as predicting no change. Against internal photoemission, the conduction edges of insulators other than silica lay 0.5 eV too low on silicon, on average, and 0.5 eV too high on germanium. Barriers for holes were 0.7 eV too high on average, and Al₂O₃'s and HfO₂'s on silicon 0.9 to 2.3 eV too high. Nine of the alloy channels weren't compared, SiGe among them. The channel's gap, which the barrier for electrons subtracts, is unchecked, as are the density, the permittivity and the bonds.", "properties": {}}, "caveats": ["The potential feels no long-range field, and it sets where the ions near the interface end up, and so the interface's dipole. Melting eight pairs again in r²SCAN moved their mean barriers by up to 0.7 eV, and the standard errors leave that out.", "A stack has a gap if r²SCAN gives it over 0.3 eV at its one k-point. The others are averaged in, and the mean is unsound if they are the majority.", "By our own rule, a cell is partly crystallised if its cations' strongest Bragg peak is over half a perfect crystal's. Glassy ones have 0.15 to 0.4 of it, and some lie between.", "The hybrid's gaps of these glasses can miss those of real films by about 2 eV either way. Silica's is 9.9 eV against a measured 8.9 (Afanas'ev and Stesmans, 2000)."], "against_photoemission": "This very pair wasn't compared. In the check's Al₂O₃ on Ge, the insulator's conduction edge over the channel's valence edge is 0.58 eV above one group's measured value, and the barrier for holes is 0.48 eV above what follows from that group's gap of the insulator. Nitrogen moves the valence edge, and this design may miss by another amount.", "this_stack": {"electron_barrier_ev": null, "hole_barrier_ev": null, "r2scan_gap_at_one_k_point_ev": 0.103}, "mean_of_all_stacks": {"electron_barrier_ev": null, "hole_barrier_ev": null, "percent_with_a_gap": 20.0}, "partly_crystallised": false, "strongest_bragg_peak_of_the_cations": 0.18, "mean_atom_of_the_channel_faces": {"bonds_to_insulator_anions": 1.75, "bonds_to_insulator_cations": 0.125, "bonds_along_the_face": 0.25, "share_with_under_four_bonds": 0.062}, "largest_force_left_ev_angstrom": 0.084, "quench_ps": 13.8, "structure_from_learned_potential": {"lattice_angstrom": [[11.361, 0.0, 0.0], [0.0, 11.361, 0.0], [0.0, 0.0, 32.317]], "sites_fractional": [["Ge", 0.0354, 0.017, 0.4406], ["Ge", 0.2473, 0.2315, 0.4402], ["Ge", 0.9628, 0.4757, 0.442], ["Ge", 0.3172, 0.826, 0.4558], ["Ge", 0.5287, 0.034, 0.4415], ["Ge", 0.7427, 0.2517, 0.4379], ["Ge", 0.5511, 0.544, 0.4372], ["Ge", 0.7116, 0.6955, 0.4324], ["Ge", 0.1198, 0.3693, 0.3984], ["Ge", 0.3882, 0.1311, 0.3944], ["Ge", 0.1513, 0.8709, 0.4009], ["Ge", 0.3843, 0.6501, 0.404], ["Ge", 0.6269, 0.3825, 0.393], ["Ge", 0.8833, 0.128, 0.3979], ["Ge", 0.6345, 0.881, 0.4], ["Ge", 0.8775, 0.6234, 0.3928], ["Ge", 0.0017, 0.2517, 0.3514], ["Ge", 0.2558, 0.0043, 0.3527], ["Ge", 0.0108, 0.7551, 0.3541], ["Ge", 0.2527, 0.508, 0.3577], ["Ge", 0.5031, 0.2572, 0.3503], ["Ge", 0.7566, 0.0019, 0.3539], ["Ge", 0.5051, 0.7586, 0.3534], ["Ge", 0.7546, 0.4997, 0.3491], ["Ge", 0.125, 0.125, 0.3076], ["Ge", 0.375, 0.375, 0.3076], ["Ge", 0.125, 0.625, 0.3076], ["Ge", 0.375, 0.875, 0.3076], ["Ge", 0.625, 0.125, 0.3076], ["Ge", 0.875, 0.375, 0.3076], ["Ge", 0.625, 0.625, 0.3076], ["Ge", 0.875, 0.875, 0.3076], ["Ge", 0.0, 0.0, 0.2637], ["Ge", 0.25, 0.25, 0.2637], ["Ge", 0.0, 0.5, 0.2637], ["Ge", 0.25, 0.75, 0.2637], ["Ge", 0.5, 0.0, 0.2637], ["Ge", 0.75, 0.25, 0.2637], ["Ge", 0.5, 0.5, 0.2637], ["Ge", 0.75, 0.75, 0.2637], ["Ge", 0.125, 0.375, 0.2197], ["Ge", 0.375, 0.125, 0.2197], ["Ge", 0.125, 0.875, 0.2197], ["Ge", 0.375, 0.625, 0.2197], ["Ge", 0.625, 0.375, 0.2197], ["Ge", 0.875, 0.125, 0.2197], ["Ge", 0.625, 0.875, 0.2197], ["Ge", 0.875, 0.625, 0.2197], ["Ge", 0.0, 0.25, 0.1758], ["Ge", 0.25, 0.0, 0.1758], ["Ge", 0.0, 0.75, 0.1758], ["Ge", 0.25, 0.5, 0.1758], ["Ge", 0.5, 0.25, 0.1758], ["Ge", 0.75, 0.0, 0.1758], ["Ge", 0.5, 0.75, 0.1758], ["Ge", 0.75, 0.5, 0.1758], ["Ge", 0.125, 0.125, 0.1318], ["Ge", 0.375, 0.375, 0.1318], ["Ge", 0.125, 0.625, 0.1318], ["Ge", 0.375, 0.875, 0.1318], ["Ge", 0.625, 0.125, 0.1318], ["Ge", 0.875, 0.375, 0.1318], ["Ge", 0.625, 0.625, 0.1318], ["Ge", 0.875, 0.875, 0.1318], ["Ge", 0.006, 0.9886, 0.0876], ["Ge", 0.2449, 0.2595, 0.0886], ["Ge", 0.9949, 0.5025, 0.0863], ["Ge", 0.2563, 0.751, 0.0848], ["Ge", 0.4942, 0.0004, 0.0858], ["Ge", 0.7535, 0.2479, 0.0881], ["Ge", 0.4973, 0.5004, 0.087], ["Ge", 0.745, 0.7555, 0.0851], ["Ge", 0.119, 0.3774, 0.0425], ["Ge", 0.3794, 0.1509, 0.0452], ["Ge", 0.1477, 0.8859, 0.0391], ["Ge", 0.3792, 0.6215, 0.0369], ["Ge", 0.6354, 0.3851, 0.0455], ["Ge", 0.8642, 0.1031, 0.0476], ["Ge", 0.5973, 0.8534, 0.0384], ["Ge", 0.876, 0.6319, 0.0411], ["Ge", 0.0166, 0.2104, 0.0092], ["Ge", 0.2571, 0.047, 0.9952], ["Ge", 0.0157, 0.7534, 0.9992], ["Ge", 0.2261, 0.5189, 0.9943], ["Ge", 0.5156, 0.2711, 0.9977], ["Ge", 0.6892, 0.0228, 0.0039], ["Ge", 0.5382, 0.6457, 0.9816], ["Ge", 0.7246, 0.5281, 0.9986], ["N", 0.2152, 0.5416, 0.7894], ["Al", 0.4876, 0.734, 0.7246], ["Al", 0.6473, 0.6451, 0.8943], ["O", 0.819, 0.5088, 0.5407], ["Al", 0.3195, 0.7622, 0.5469], ["N", 0.1957, 0.6397, 0.5667], ["N", 0.5101, 0.5944, 0.9229], ["O", 0.0931, 0.7438, 0.6527], ["O", 0.8102, 0.6843, 0.5831], ["Al", 0.9336, 0.0474, 0.6097], ["Al", 0.3001, 0.9227, 0.9074], ["O", 0.0372, 0.7538, 0.8922], ["Al", 0.3417, 0.3055, 0.5394], ["Al", 0.1169, 0.6234, 0.6185], ["Al", 0.8091, 0.1755, 0.6635], ["Al", 0.983, 0.1378, 0.5216], ["Al", 0.846, 0.0116, 0.7146], ["O", 0.8622, 0.7766, 0.6641], ["Al", 0.8742, 0.3374, 0.8031], ["O", 0.1647, 0.2056, 0.716], ["Al", 0.277, 0.4984, 0.5823], ["O", 0.3325, 0.4383, 0.8658], ["Al", 0.8268, 0.6776, 0.5274], ["Al", 0.6287, 0.4197, 0.8185], ["O", 0.9729, 0.9846, 0.749], ["Al", 0.582, 0.8856, 0.6667], ["Al", 0.4638, 0.3136, 0.6733], ["Al", 0.9374, 0.7081, 0.775], ["N", 0.7727, 0.1149, 0.6105], ["Al", 0.1977, 0.8618, 0.6563], ["Al", 0.4702, 0.1874, 0.7603], ["Al", 0.7465, 0.7554, 0.7043], ["N", 0.5733, 0.0806, 0.8927], ["N", 0.4178, 0.9556, 0.4753], ["N", 0.6353, 0.1492, 0.466], ["Al", 0.8151, 0.5375, 0.598], ["Al", 0.9694, 0.3902, 0.6491], ["O", 0.6685, 0.4968, 0.6143], ["Al", 0.8235, 0.6064, 0.8373], ["Al", 0.5712, 0.3847, 0.5888], ["Al", 0.4204, 0.158, 0.6176], ["O", 0.2815, 0.4235, 0.7099], ["Al", 0.8945, 0.7481, 0.9122], ["Al", 0.3394, 0.9408, 0.7322], ["O", 0.9755, 0.7417, 0.5218], ["Al", 0.0881, 0.3835, 0.8784], ["Al", 0.6164, 0.8411, 0.5542], ["Al", 0.98, 0.6975, 0.692], ["Al", 0.6246, 0.925, 0.7679], ["O", 0.4636, 0.8841, 0.7064], ["O", 0.8167, 0.8892, 0.8873], ["O", 0.7472, 0.4624, 0.9508], ["O", 0.8841, 0.1746, 0.8044], ["O", 0.9576, 0.3752, 0.908], ["N", 0.3178, 0.9211, 0.5594], ["N", 0.3575, 0.3021, 0.7815], ["Al", 0.3984, 0.3172, 0.8376], ["Al", 0.0871, 0.2793, 0.5875], ["O", 0.9902, 0.9328, 0.828], ["Al", 0.62, 0.5385, 0.6697], ["N", 0.1241, 0.1278, 0.9769], ["Al", 0.8021, 0.2514, 0.581], ["Al", 0.4934, 0.5744, 0.5331], ["N", 0.671, 0.3094, 0.5497], ["Al", 0.3377, 0.5458, 0.6802], ["O", 0.5378, 0.266, 0.7184], ["N", 0.4858, 0.2899, 0.94], ["Al", 0.059, 0.4851, 0.792], ["N", 0.7335, 0.9811, 0.9535], ["Al", 0.8847, 0.2438, 0.9281], ["Al", 0.6902, 0.309, 0.7282], ["O", 0.1503, 0.1104, 0.4592], ["Al", 0.8398, 0.8955, 0.8322], ["O", 0.7623, 0.8314, 0.5275], ["O", 0.1993, 0.7511, 0.8388], ["N", 0.7151, 0.4463, 0.7018], ["O", 0.9195, 0.9073, 0.5858], ["Al", 0.2397, 0.1891, 0.7637], ["Al", 0.9985, 0.0707, 0.7957], ["Al", 0.2225, 0.0974, 0.6772], ["Al", 0.6722, 0.1433, 0.522], ["N", 0.9724, 0.5354, 0.6758], ["Al", 0.8802, 0.9656, 0.9374], ["O", 0.2435, 0.5334, 0.6362], ["Al", 0.8162, 0.4472, 0.9019], ["N", 0.4027, 0.9134, 0.8606], ["Al", 0.2173, 0.052, 0.5747], ["Al", 0.4806, 0.052, 0.8449], ["N", 0.1983, 0.9525, 0.7034], ["Al", 0.6068, 0.2503, 0.8972], ["Al", 0.2107, 0.1226, 0.8514], ["O", 0.0325, 0.3693, 0.8268], ["N", 0.8475, 0.6624, 0.7327], ["Al", 0.8147, 0.8117, 0.6139], ["N", 0.7721, 0.1622, 0.7197], ["O", 0.8372, 0.3136, 0.6393], ["O", 0.6473, 0.599, 0.8386], ["O", 0.5009, 0.5025, 0.7865], ["O", 0.474, 0.4721, 0.667], ["Al", 0.7286, 0.1439, 0.7851], ["Al", 0.4206, 0.4381, 0.916], ["N", 0.0931, 0.3003, 0.6425], ["N", 0.9651, 0.5411, 0.6254], ["Al", 0.2572, 0.5773, 0.8445], ["O", 0.9001, 0.2691, 0.9798], ["N", 0.1968, 0.3709, 0.5596], ["Al", 0.2246, 0.689, 0.7571], ["O", 0.7564, 0.98, 0.7985], ["O", 0.8299, 0.1494, 0.5313], ["N", 0.4888, 0.7295, 0.5457], ["Al", 0.6555, 0.9414, 0.9074], ["N", 0.5452, 0.3474, 0.8588], ["Al", 0.1127, 0.6591, 0.5159], ["O", 0.363, 0.1638, 0.8514], ["N", 0.0463, 0.5065, 0.4941], ["Al", 0.1026, 0.8616, 0.8595], ["O", 0.9687, 0.5981, 0.8122], ["O", 0.1451, 0.2335, 0.8876], ["O", 0.9375, 0.3345, 0.57], ["N", 0.3462, 0.0227, 0.9491], ["O", 0.8025, 0.4443, 0.8419], ["Al", 0.3703, 0.9234, 0.6151], ["O", 0.1431, 0.539, 0.8832], ["Al", 0.6374, 0.0242, 0.6016], ["N", 0.2425, 0.7446, 0.4953], ["O", 0.9446, 0.0998, 0.9185], ["O", 0.7788, 0.6466, 0.4783], ["O", 0.3562, 0.0917, 0.7438], ["N", 0.8099, 0.6225, 0.8951], ["N", 0.6656, 0.8666, 0.6125], ["N", 0.5706, 0.5021, 0.4913], ["Al", 0.3479, 0.4643, 0.7618], ["O", 0.3281, 0.7925, 0.6389], ["N", 0.4294, 0.4479, 0.5642], ["N", 0.2903, 0.7619, 0.9194], ["N", 0.3587, 0.1545, 0.5613], ["Al", 0.7027, 0.4281, 0.5087], ["N", 0.5413, 0.7826, 0.7777], ["N", 0.2907, 0.3188, 0.484], ["N", 0.7102, 0.313, 0.785], ["N", 0.6042, 0.6979, 0.6847], ["N", 0.2703, 0.8473, 0.7716], ["O", 0.9772, 0.9926, 0.4962], ["Al", 0.9304, 0.3967, 0.5187], ["N", 0.8242, 0.376, 0.4713], ["N", 0.9325, 0.8269, 0.96], ["Al", 0.4341, 0.7385, 0.8958], ["Al", 0.1581, 0.67, 0.9167], ["N", 0.3336, 0.2235, 0.6602], ["N", 0.5879, 0.0153, 0.5453], ["N", 0.7087, 0.9129, 0.7146], ["O", 0.9217, 0.0522, 0.6655], ["N", 0.1641, 0.9944, 0.8861], ["N", 0.227, 0.0093, 0.6286], ["Al", 0.4249, 0.015, 0.5315], ["O", 0.2977, 0.4671, 0.9504], ["O", 0.4039, 0.67, 0.8422], ["Al", 0.104, 0.1104, 0.9209], ["O", 0.0292, 0.2752, 0.501], ["Al", 0.4785, 0.1098, 0.941], ["O", 0.7566, 0.2841, 0.9027], ["Al", 0.1152, 0.8991, 0.7471], ["Al", 0.2089, 0.3159, 0.6794], ["Al", 0.3383, 0.8191, 0.8214], ["O", 0.5932, 0.7959, 0.898], ["Al", 0.1516, 0.3763, 0.5044], ["O", 0.8291, 0.7538, 0.8138], ["Al", 0.9116, 0.8846, 0.5304], ["N", 0.3553, 0.6369, 0.7259], ["N", 0.0688, 0.7413, 0.7418], ["Al", 0.8518, 0.5071, 0.7194], ["N", 0.5619, 0.0807, 0.7907], ["N", 0.0585, 0.1166, 0.5723], ["Al", 0.5287, 0.6473, 0.8063], ["N", 0.1488, 0.1137, 0.8004], ["N", 0.5714, 0.1225, 0.9891], ["N", 0.4971, 0.0171, 0.6322], ["O", 0.5346, 0.273, 0.6248], ["O", 0.1143, 0.6303, 0.9701], ["O", 0.9389, 0.4265, 0.7585]]}, "structure_after_r2scan": {"lattice_angstrom": [[11.361, 0.0, 0.0], [0.0, 11.361, 0.0], [0.0, 0.0, 32.317]], "sites_fractional": [["Ge", 0.0292, 0.0161, 0.4409], ["Ge", 0.2401, 0.2319, 0.4398], ["Ge", 0.9539, 0.4725, 0.4429], ["Ge", 0.3068, 0.823, 0.456], ["Ge", 0.5201, 0.0299, 0.4419], ["Ge", 0.7353, 0.247, 0.4387], ["Ge", 0.546, 0.5403, 0.4375], ["Ge", 0.7054, 0.6912, 0.4322], ["Ge", 0.1132, 0.3695, 0.3987], ["Ge", 0.3822, 0.1314, 0.3947], ["Ge", 0.1442, 0.8721, 0.4001], ["Ge", 0.3802, 0.6468, 0.4035], ["Ge", 0.6224, 0.3793, 0.3932], ["Ge", 0.8776, 0.1261, 0.3982], ["Ge", 0.6299, 0.8794, 0.4005], ["Ge", 0.8736, 0.623, 0.3931], ["Ge", 0.9988, 0.2486, 0.3518], ["Ge", 0.2536, 0.0033, 0.3528], ["Ge", 0.0083, 0.7524, 0.3538], ["Ge", 0.2493, 0.5073, 0.3578], ["Ge", 0.5007, 0.2542, 0.3504], ["Ge", 0.7533, 0.9986, 0.3541], ["Ge", 0.5028, 0.7561, 0.3536], ["Ge", 0.7518, 0.4971, 0.3497], ["Ge", 0.125, 0.125, 0.3076], ["Ge", 0.375, 0.375, 0.3076], ["Ge", 0.125, 0.625, 0.3076], ["Ge", 0.375, 0.875, 0.3076], ["Ge", 0.625, 0.125, 0.3076], ["Ge", 0.875, 0.375, 0.3076], ["Ge", 0.625, 0.625, 0.3076], ["Ge", 0.875, 0.875, 0.3076], ["Ge", 0.0, 0.0, 0.2637], ["Ge", 0.25, 0.25, 0.2637], ["Ge", 0.0, 0.5, 0.2637], ["Ge", 0.25, 0.75, 0.2637], ["Ge", 0.5, 0.0, 0.2637], ["Ge", 0.75, 0.25, 0.2637], ["Ge", 0.5, 0.5, 0.2637], ["Ge", 0.75, 0.75, 0.2637], ["Ge", 0.125, 0.375, 0.2197], ["Ge", 0.375, 0.125, 0.2197], ["Ge", 0.125, 0.875, 0.2197], ["Ge", 0.375, 0.625, 0.2197], ["Ge", 0.625, 0.375, 0.2197], ["Ge", 0.875, 0.125, 0.2197], ["Ge", 0.625, 0.875, 0.2197], ["Ge", 0.875, 0.625, 0.2197], ["Ge", 0.0, 0.25, 0.1758], ["Ge", 0.25, 0.0, 0.1758], ["Ge", 0.0, 0.75, 0.1758], ["Ge", 0.25, 0.5, 0.1758], ["Ge", 0.5, 0.25, 0.1758], ["Ge", 0.75, 0.0, 0.1758], ["Ge", 0.5, 0.75, 0.1758], ["Ge", 0.75, 0.5, 0.1758], ["Ge", 0.125, 0.125, 0.1318], ["Ge", 0.375, 0.375, 0.1318], ["Ge", 0.125, 0.625, 0.1318], ["Ge", 0.375, 0.875, 0.1318], ["Ge", 0.625, 0.125, 0.1318], ["Ge", 0.875, 0.375, 0.1318], ["Ge", 0.625, 0.625, 0.1318], ["Ge", 0.875, 0.875, 0.1318], ["Ge", 0.0046, 0.9887, 0.0878], ["Ge", 0.2439, 0.2598, 0.0889], ["Ge", 0.9956, 0.5012, 0.0865], ["Ge", 0.2555, 0.7513, 0.0848], ["Ge", 0.4943, 0.9999, 0.086], ["Ge", 0.7535, 0.2467, 0.0883], ["Ge", 0.4961, 0.5006, 0.0872], ["Ge", 0.7452, 0.7535, 0.0859], ["Ge", 0.1162, 0.374, 0.0418], ["Ge", 0.3771, 0.1491, 0.0454], ["Ge", 0.1453, 0.8851, 0.039], ["Ge", 0.3738, 0.6191, 0.0372], ["Ge", 0.6334, 0.3833, 0.0457], ["Ge", 0.8616, 0.1005, 0.0473], ["Ge", 0.598, 0.8518, 0.0396], ["Ge", 0.8749, 0.6301, 0.0412], ["Ge", 0.0122, 0.208, 0.0096], ["Ge", 0.2532, 0.0456, 0.9961], ["Ge", 0.0134, 0.7517, 0.9996], ["Ge", 0.2231, 0.5162, 0.9938], ["Ge", 0.5134, 0.2668, 0.9987], ["Ge", 0.6874, 0.0185, 0.0046], ["Ge", 0.5307, 0.6371, 0.9817], ["Ge", 0.7212, 0.5266, 0.999], ["N", 0.2065, 0.5363, 0.7896], ["Al", 0.4801, 0.727, 0.7248], ["Al", 0.6405, 0.641, 0.8943], ["O", 0.8093, 0.5032, 0.5407], ["Al", 0.3085, 0.7573, 0.5469], ["N", 0.1846, 0.6344, 0.5665], ["N", 0.5044, 0.5917, 0.9233], ["O", 0.0818, 0.7397, 0.6527], ["O", 0.7988, 0.6794, 0.5826], ["Al", 0.9229, 0.0413, 0.61], ["Al", 0.2935, 0.9194, 0.9085], ["O", 0.0295, 0.7501, 0.8931], ["Al", 0.3305, 0.3, 0.5402], ["Al", 0.1062, 0.6188, 0.619], ["Al", 0.7983, 0.1693, 0.664], ["Al", 0.9702, 0.1335, 0.5226], ["Al", 0.8362, 0.0072, 0.7154], ["O", 0.8503, 0.7697, 0.6637], ["Al", 0.8646, 0.3333, 0.8036], ["O", 0.1559, 0.198, 0.7165], ["Al", 0.2654, 0.4931, 0.5826], ["O", 0.324, 0.4334, 0.8657], ["Al", 0.8168, 0.6729, 0.527], ["Al", 0.618, 0.4162, 0.8193], ["O", 0.9648, 0.9788, 0.7494], ["Al", 0.5702, 0.8767, 0.666], ["Al", 0.4532, 0.3067, 0.6737], ["Al", 0.9285, 0.7031, 0.7752], ["N", 0.761, 0.1084, 0.6109], ["Al", 0.1873, 0.8565, 0.6567], ["Al", 0.4619, 0.1811, 0.7607], ["Al", 0.7358, 0.7509, 0.7045], ["N", 0.5676, 0.0763, 0.8932], ["N", 0.4072, 0.952, 0.4753], ["N", 0.6264, 0.1451, 0.4663], ["Al", 0.8037, 0.5331, 0.5979], ["Al", 0.9585, 0.3858, 0.6496], ["O", 0.6571, 0.4916, 0.6141], ["Al", 0.8169, 0.6019, 0.8379], ["Al", 0.5596, 0.379, 0.5893], ["Al", 0.409, 0.1513, 0.6179], ["O", 0.2715, 0.4167, 0.71], ["Al", 0.8871, 0.7444, 0.9131], ["Al", 0.331, 0.9335, 0.7329], ["O", 0.9653, 0.7375, 0.5213], ["Al", 0.081, 0.3797, 0.8786], ["Al", 0.605, 0.8361, 0.554], ["Al", 0.9688, 0.6928, 0.692], ["Al", 0.6175, 0.9187, 0.7678], ["O", 0.4531, 0.8762, 0.7062], ["O", 0.8112, 0.8857, 0.8879], ["O", 0.7432, 0.4584, 0.9516], ["O", 0.8754, 0.1705, 0.805], ["O", 0.951, 0.3731, 0.9082], ["N", 0.3055, 0.9162, 0.5592], ["N", 0.3496, 0.2965, 0.7817], ["Al", 0.3898, 0.3117, 0.8379], ["Al", 0.0761, 0.2737, 0.5883], ["O", 0.9823, 0.9299, 0.8287], ["Al", 0.6099, 0.5329, 0.6698], ["N", 0.1202, 0.1251, 0.9775], ["Al", 0.7906, 0.2466, 0.5823], ["Al", 0.4821, 0.5697, 0.5335], ["N", 0.6595, 0.3037, 0.55], ["Al", 0.3284, 0.5384, 0.6804], ["O", 0.5283, 0.2598, 0.7186], ["N", 0.4817, 0.2848, 0.9412], ["Al", 0.0502, 0.4796, 0.7921], ["N", 0.7266, 0.972, 0.9542], ["Al", 0.8792, 0.2421, 0.9286], ["Al", 0.6804, 0.3042, 0.7289], ["O", 0.1463, 0.1075, 0.4575], ["Al", 0.8325, 0.8912, 0.8325], ["O", 0.7517, 0.826, 0.5266], ["O", 0.1894, 0.7473, 0.8406], ["N", 0.705, 0.4419, 0.7024], ["O", 0.9074, 0.902, 0.5855], ["Al", 0.2315, 0.1832, 0.764], ["Al", 0.9905, 0.067, 0.7959], ["Al", 0.214, 0.0904, 0.6778], ["Al", 0.6608, 0.1388, 0.5227], ["N", 0.9614, 0.5307, 0.6758], ["Al", 0.8737, 0.9619, 0.9381], ["O", 0.2338, 0.5301, 0.6364], ["Al", 0.8095, 0.444, 0.9021], ["N", 0.3955, 0.9071, 0.8614], ["Al", 0.2053, 0.0462, 0.5752], ["Al", 0.4734, 0.0465, 0.8457], ["N", 0.1904, 0.946, 0.704], ["Al", 0.6006, 0.2457, 0.8978], ["Al", 0.2029, 0.1185, 0.8521], ["O", 0.0244, 0.3652, 0.8273], ["N", 0.8367, 0.6584, 0.7333], ["Al", 0.8031, 0.806, 0.6137], ["N", 0.7636, 0.1584, 0.7202], ["O", 0.8272, 0.3067, 0.6393], ["O", 0.6387, 0.5929, 0.8391], ["O", 0.4917, 0.497, 0.7875], ["O", 0.4644, 0.4651, 0.6669], ["Al", 0.7194, 0.1392, 0.7861], ["Al", 0.4182, 0.4315, 0.9152], ["N", 0.0821, 0.296, 0.643], ["N", 0.9541, 0.5354, 0.6252], ["Al", 0.2494, 0.5713, 0.8447], ["O", 0.898, 0.2692, 0.9799], ["N", 0.1858, 0.3649, 0.5602], ["Al", 0.2164, 0.6816, 0.7568], ["O", 0.7479, 0.975, 0.799], ["O", 0.8177, 0.1429, 0.5315], ["N", 0.4773, 0.7247, 0.5454], ["Al", 0.6498, 0.9368, 0.9076], ["N", 0.5351, 0.3459, 0.8608], ["Al", 0.1023, 0.6547, 0.5159], ["O", 0.3557, 0.1584, 0.8519], ["N", 0.0362, 0.5008, 0.4948], ["Al", 0.0931, 0.8586, 0.8604], ["O", 0.9608, 0.5933, 0.8122], ["O", 0.1379, 0.23, 0.8881], ["O", 0.9266, 0.3269, 0.5698], ["N", 0.3429, 0.0178, 0.9503], ["O", 0.7959, 0.4403, 0.8425], ["Al", 0.358, 0.9175, 0.6149], ["O", 0.1365, 0.5351, 0.8839], ["Al", 0.6257, 0.0183, 0.6018], ["N", 0.2322, 0.7396, 0.4951], ["O", 0.9381, 0.0968, 0.92], ["O", 0.7727, 0.6388, 0.4778], ["O", 0.3478, 0.0847, 0.7446], ["N", 0.8028, 0.6186, 0.8956], ["N", 0.6535, 0.8602, 0.6117], ["N", 0.5606, 0.4981, 0.4918], ["Al", 0.3397, 0.4591, 0.7619], ["O", 0.3164, 0.7866, 0.6383], ["N", 0.4182, 0.4429, 0.5644], ["N", 0.285, 0.7583, 0.9204], ["N", 0.3468, 0.1487, 0.5618], ["Al", 0.6924, 0.4225, 0.5093], ["N", 0.5392, 0.7748, 0.7768], ["N", 0.2806, 0.3143, 0.485], ["N", 0.6997, 0.3086, 0.786], ["N", 0.5944, 0.6933, 0.6838], ["N", 0.2621, 0.839, 0.772], ["O", 0.969, 0.9893, 0.4961], ["Al", 0.9196, 0.3903, 0.519], ["N", 0.8133, 0.3702, 0.4719], ["N", 0.928, 0.8239, 0.9606], ["Al", 0.4276, 0.7376, 0.8954], ["Al", 0.152, 0.6674, 0.9168], ["N", 0.323, 0.2165, 0.6606], ["N", 0.5767, 0.0096, 0.545], ["N", 0.6994, 0.9083, 0.7146], ["O", 0.9106, 0.0462, 0.6658], ["N", 0.1569, 0.9906, 0.8872], ["N", 0.2159, 0.0038, 0.629], ["Al", 0.4132, 0.011, 0.532], ["O", 0.297, 0.4624, 0.9508], ["O", 0.3951, 0.6664, 0.8422], ["Al", 0.0976, 0.1073, 0.9218], ["O", 0.0189, 0.2687, 0.5011], ["Al", 0.4748, 0.1052, 0.9421], ["O", 0.7499, 0.2805, 0.9035], ["Al", 0.1062, 0.8911, 0.7472], ["Al", 0.1983, 0.3086, 0.68], ["Al", 0.3256, 0.8137, 0.8228], ["O", 0.5873, 0.7921, 0.8975], ["Al", 0.1408, 0.3701, 0.5049], ["O", 0.8218, 0.7493, 0.8146], ["Al", 0.9009, 0.8801, 0.5301], ["N", 0.3483, 0.6279, 0.7265], ["N", 0.0599, 0.7342, 0.7416], ["Al", 0.8418, 0.5028, 0.7199], ["N", 0.5541, 0.0757, 0.7916], ["N", 0.0472, 0.1112, 0.5731], ["Al", 0.5207, 0.6426, 0.8064], ["N", 0.1408, 0.1092, 0.8012], ["N", 0.5706, 0.119, 0.9897], ["N", 0.4851, 0.0099, 0.6321], ["O", 0.5231, 0.2666, 0.6249], ["O", 0.1104, 0.6267, 0.9702], ["O", 0.9294, 0.4216, 0.7588]]}, "definitions": "The barrier for holes is the channel's valence edge less the insulator's, and that for electrons is the insulator's conduction edge less the channel's. By our own rule, the glass's valence edge passes over one filled level for every 20 anions, which in oxides usually puts it 0.2 to 0.7 eV under the highest, and with nitrogen can put it further. Its conduction edge passes over up to as many empty levels that are spread over fewer than ten atoms.", "notes_on_the_results": {"why_null": "Most of this design's stacks have no gap, so charge can cross their interfaces and pin the line-up. The mean barriers are left null, as are those of each stack with no gap."}, "run_times": ["r²SCAN and HSE06 on the channel's crystal in our DFT code (8 atoms): 44 s on 16 vCPUs (Intel Xeon).", "melt, quench and vibrations of the glass with PET-MAD, 6 runs (132 atoms): 2,852 to 2,933 s each on 4 vCPUs (AMD EPYC).", "r²SCAN relaxation of the glass in our DFT code, 6 runs (132 atoms): 133 to 817 s each on 16 vCPUs (AMD EPYC, Intel Xeon).", "levels of the glass in our DFT code, once with HSE06 and twice with dielectric-dependent PBE0, 6 runs (132 atoms): 118 to 254 s each on 16 vCPUs (AMD EPYC, Intel Xeon).", "melt and quench of the insulator on the channel with PET-MAD, 10 runs (268 atoms): 638 to 1,777 s each on 16 vCPUs (AMD EPYC, Intel Xeon).", "r²SCAN relaxation of the stack in our DFT code, 10 runs (268 atoms): 282 to 607 s each on 16 vCPUs (AMD EPYC, Intel Xeon)."]}